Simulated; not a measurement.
{"formula": "Rb2TiSb2", "space_group": "Ibam", "property": "refractive index and optical absorption", "method": {"name": "r²SCAN+rVV10 by independent particles, moved to HSE06's gap, without excitons, local fields, phonons or spin–orbit coupling", "program": "dft", "known_error": "In our tests on 54 crystals with direct gaps over 1.2 eV, it missed the refractive index measured below the gap by 3% on average, while Abbe numbers were about a quarter too high, and absorption near the edge was often only half the measured."}, "notes": ["If p, d or f levels of Sb form a band edge, spin–orbit coupling mixes them, which can brighten a weak or forbidden transition, though not one that parity forbids, and can shrink the spread between polarisations.", "Coordinates of k are in the reciprocal axes of the conventional cell."], "caution": "Some of these results are doubtful; see the notes after them.", "structure": {"cell": {"a": 7.751, "b": 14.779, "c": 6.977}, "sites": [["Rb", "8j", 0.1589, 0.3507, 0], ["Ti", "4a", 0, 0, 0.25], ["Sb", "8j", 0.1802, 0.1004, 0]], "relaxed_in": "r²SCAN+rVV10", "starting_structure": "a guess, made by putting other elements into another crystal's structure, and relaxing or resizing it with learned potentials"}, "values": {"refractive_index_at_long_wavelengths": 3.19, "electronic_permittivity": 10.2, "refractive_index_at_589_nm": 3.21, "refractive_index_at_589_nm_by_polarisation": {"along a": 2.61, "along b": 2.52, "along c": 4.21}, "birefringence_at_long_wavelengths": 1.788, "birefringence_at_589_nm": 1.692, "abbe_number": null, "onset_of_direct_absorption_at_1_per_μm_eV": 0.69, "onset_above_band_gap_eV": 0.02, "onset_of_direct_absorption_at_10_per_μm_eV": 0.8, "direct_absorption_at_589_nm_per_μm": 9.8, "efficiency_of_an_ideal_solar_cell_0.5_μm_thick_by_direct_absorption_percent": 21.6}, "ground_state": {"method": "r²SCAN+rVV10", "program": "dft", "energy_above_hull_meV_per_atom": 3, "magnetic_order": "none"}, "notes_on_the_results": {"notes": ["Every transition is moved up by 0.30 eV, which makes the least direct gap 0.69 eV, as in HSE06. That is also its band gap, to within 0.02 eV.", "The transition across r²SCAN+rVV10's least direct gap, at the zone-boundary point k = (0, 1, 0), is forbidden or nearly so: its Kane energy 2|p|²/m is under 0.01 eV. The first transition at that point whose mean Kane energy is 1 eV or more lies 0.04 eV higher.", "Some polarisation reaches 1 per μm at 0.69 eV, and at 0.89 eV all of them do, a spread of 0.20 eV. By axis, it is first reached at 0.89 eV along a, 0.77 eV along b and 0.69 eV along c.", "Up to 8 eV, the mean ε₂, smoothed by 0.1 eV, has 5 peaks, of which the lowest in energy and the most prominent are 14 at 0.9 eV, 9.5 at 2.6 eV, 7.6 at 4.2 eV and 5.9 at 5.3 eV.", "Light of 589 nm lies above the direct gap, so the index there is the real part of a complex one, which we haven't tested and which can change fast with the wavelength. The mean index rises by 0.4426 from 656 to 486 nm, for an Abbe number of 5.0, which doesn't count, since the crystal absorbs at or near those wavelengths.", "Sunlight (AM1.5G) offers 61.1 mA/cm² above the band gap of 0.67 eV, of which a film 500 nm thick on a mirror, with no reflection at its front, absorbs 59.6. With only the radiative loss of a perfect absorber with that gap, a film's efficiency would be 21.6%.", "The onsets share the error of HSE06's gap. In our tests on 27 semiconductors to which it gave under 1 eV, HSE06 missed the measured gap by 0.2 eV on average.", "The remaining notes are on the crystal's structure and ground state.", "In r²SCAN+rVV10, a gap as narrow as this crystal's is often half the real one, or less."]}, "run_times": {"this_property": ["HSE06 single point with band energies (10 atoms, 48 k-points, bands at 5 k-points): 38 s on 16 vCPUs (Intel Xeon).", "r²SCAN+rVV10 single point with independent-particle optics (10 atoms, 75 k-points, 137 bands, k·p interpolation between the k-points): 92 s on 4 vCPUs (Intel Xeon).", "r²SCAN+rVV10 single point with independent-particle optics (10 atoms, 75 k-points, 1 k-point for the optics, 25 empty bands): 62 s on 4 vCPUs (Intel Xeon).", "Together these used 20 vCPU-minutes."]}}